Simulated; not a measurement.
{"formula": "Ba4PtTi2O10", "space_group": "Cmce", "property": "point defect", "of": {"defect": "interstitial H"}, "method": {"name": "HSE06 supercell at one k-point, with the atoms held where r²SCAN left them after a search in PBEsol, and corrected for its size", "program": "VASP 6.6.1, with our DFT code for the band gap and the permittivities, and pydefect 0.10.1 for the correction"}, "notes": ["Charges from +1 to −1 were calculated, in a supercell of 102 atoms whose images lie 11.0 Å apart. There, at one mean-value k-point, away from Γ, VASP relaxed twelve defect structures with PBEsol, and then, with r²SCAN, the best at each charge that the defect held. A relaxation stops, often at its first step in the second functional, once it is predicted to gain under 4 meV more in the first or 8 meV in the second, and that gain is counted. One that runs out of steps may have up to 50 meV left. The size correction (after Kumagai and Oba) uses a static permittivity of 17 to 35 by axis.", "Only its likeliest places were calculated, so a lower one may have been missed. Only the nearest neighbours are listed, so longer bonds may be left out.", "In such a compound of Pt and Ti, HSE06's gap may be too wide as well as too narrow, and the levels' depths err with it.", "The remaining notes are on the crystal's structure and ground state.", "In our tests on compounds of Rh, Ir, Pd, Pt or Au with oxygen or a halogen, the gap in r²SCAN was typically 30 to 50% narrower than HSE06's, which may itself be too wide.", "With spin–orbit coupling a gap in r²SCAN is usually too narrow, so it needn't be nearer the real one than the gap without."], "caution": "The crystal's structure or ground state is in some doubt; see the notes after the results.", "values": {"host_band_gap_eV": 3.71, "stable_charges": [1, -1], "further_charges_may_be_stable": true, "transition_levels": [{"charges": "+1/-1", "above_valence_band_eV": 2.79, "below_conduction_band_eV": 0.92}]}, "structure": {"cell": {"a": 5.786, "b": 13.403, "c": 13.134}, "sites": [["Ba", "8f", 0, 0.0306, 0.3593], ["Ba", "8f", 0, 0.2346, 0.1049], ["Pt", "4a", 0, 0, 0], ["Ti", "8f", 0, 0.1368, 0.8444], ["O", "8e", 0.25, 0.3767, 0.25], ["O", "8f", 0, 0.0352, 0.151], ["O", "8f", 0, 0.2302, 0.351], ["O", "16g", 0.2251, 0.1095, 0.9615]], "relaxed_in": "r²SCAN", "starting_structure": "a calculated one from the Materials Project"}, "ground_state": {"method": "r²SCAN", "program": "our DFT code", "energy_above_hull_meV_per_atom": 0, "magnetic_order": "none"}, "notes_on_the_results": {"notes": ["VASP then ran HSE06 on five of the defect's structures and on the perfect cell, with the atoms held. Those are the states that were stable in r²SCAN or might become so, and the hybrid hasn't tested any other charge. The valence-band top is the perfect cell's highest level, moved by r²SCAN's step from its k-point to the true top, and the gap of 3.7 eV is HSE06's by our DFT code. These values leave out spin–orbit coupling, which narrows the ground state's gap by 0.11 eV.", "As the Fermi level rises through the gap, the defect's charge goes from +1 to −1. (+1/−1) lies 2.79 eV above the valence-band top and 0.92 eV below the conduction-band bottom. It takes more than one electron at once, but there the charge 0 lies 0.07 eV higher, so near that a negative U isn't shown.", "Counting from the valence-band top, the study from r²SCAN's energies, in the same gap, has (+1/0) at 2.60 eV; (0/−1) unsettled at 3.02 eV. That study's energy at a charge of 0 isn't plain r²SCAN's, whose self-interaction tends to spread a carrier. The trapped electron's energy is taken from its orbital, as calculated in the same structure without that carrier.", "At a charge of +1, it has 1 O at 0.97 Å. At a charge of −1, it has 1 O at 0.97 Å.", "With self-interaction taken out, the study in r²SCAN traps an electron 1.10 eV from the conduction-band bottom, at a charge of 0. Methods can differ by half an eV or more on such a carrier, even on one structure.", "In r²SCAN the lowest state at a charge of −1 came from the proton's own structure, and lies 0.37 eV below the best from the other starting structures. From +1 to that state the H stays bonded to O, and one Pt–O bond lengthens from 2.07 to 2.68 Å.", "The remaining notes are on the crystal's structure and ground state.", "The ground state's band edges weren't searched for again with spin–orbit coupling, so its gap with that may be too wide."], "on_the_method": {"known_error": "This sort of defect wasn't checked systematically, but donors' levels deeper than 0.1 eV were 0.3 eV from measured ones on average, and anion vacancies' 0.5 eV."}}, "run_times": {"this_property": ["Our DFT code, HSE06 single point with band energies (34 atoms, 24 k-points, bands at 1 k-point): 3.3 min on 32 vCPUs (AMD EPYC).", "Our DFT code, r²SCAN single point with band energies (34 atoms, 75 k-points, bands at 4 k-points): 15 s on 16 vCPUs (AMD EPYC).", "Our DFT code, r²SCAN DFPT Γ-point phonons, permittivity and Born charges with their ground state (34 atoms, 30 k-points, further k-points of its own for the field's response): 3.3 min on 16 vCPUs (AMD EPYC).", "pydefect, finite-size charge corrections, 20 runs: 2 to 4 s each on 4 vCPUs, summing to 60 s.", "Its runs, timed or not, include those on the perfect crystal, and the semilocal search for the defect's structures."]}}